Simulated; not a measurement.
{"formula": "Cu3N", "space_group": "Pm-3m", "property": "self-trapping of a carrier as a small polaron", "of": {"carrier": "hole"}, "method": {"name": "r²SCAN supercell at one k-point, searched from several distortions in PBEsol, with the carrier's self-interaction avoided by taking its energy from an orbital of the distorted, neutral cell and its forces from a run with a twentieth of it", "program": "VASP 6.6.1, with our DFT code for the permittivities", "known_error": "In 34 cases in oxides and halides, of which only three were free holes, it agreed with measurement on whether a carrier traps itself."}, "notes": ["The supercell has 64 atoms, and its images lie 10.7 Å apart. In that cell, at one mean-value k-point, away from Γ, VASP relaxed three starting distortions with PBEsol, in which none bound the hole, and then the likeliest of them with r²SCAN. In r²SCAN, at that k-point, the undistorted cell's highest filled orbital is 87% on Cu and 13% on N, counting only what lies within spheres about the atoms.", "A starting distortion around a single atom was calculated for Cu and N."], "caution": "The crystal's structure or ground state is in some doubt; see the notes after the results.", "values": {"trapping_energy_eV": 0.0}, "structure": {"cell": {"a": 3.788}, "sites": [["Cu", "3c", 0, 0.5, 0.5], ["N", "1b", 0.5, 0.5, 0.5]], "relaxed_in": "r²SCAN", "starting_structure": "a measured one from the Crystallography Open Database"}, "ground_state": {"method": "r²SCAN", "program": "our DFT code", "energy_above_hull_meV_per_atom": 242, "magnetic_order": "none"}, "notes_on_the_results": {"notes": ["No self-trapped hole was found. From the likeliest starting structure it spread too far to count as localised in both functionals, even when the forces that it exerts on the atoms were artificially increased. So the trapping energy is given as 0. A large polaron, wider than the cell, isn't ruled out.", "The remaining notes are on the crystal's structure and ground state.", "Learned potentials relaxed some other structures of this formula and put them higher, and DFT didn't calculate them, so one may still be lower.", "In r²SCAN, a gap as narrow as this crystal's is often half the real one, or less."]}, "run_times": {"this_property": ["Our DFT code, r²SCAN single point (4 atoms, 256 k-points): 4 s on 4 vCPUs (AMD EPYC).", "Our DFT code, r²SCAN DFPT Γ-point phonons, permittivity and Born charges with their ground state (4 atoms, 500 k-points, 5,324-point k-mesh for the density and further k-points of its own for the field's response): 89 s on 4 vCPUs (Intel Xeon)."]}}